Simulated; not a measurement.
{"formula": "Ru2Ir3Zn", "space_group": "P4/mmm", "property": "Bader charges", "method": {"name": "r²SCAN, with Bader's analysis of the density", "program": "our DFT code", "known_error": "In our tests on over 100 crystals, our DFT code's and VASP's mean charges of an element differed by 0.01 e in the median, and by about 0.3 e at most, in perchlorates, where our DFT code's match a calculation with all the electrons."}, "notes": ["Sites are numbered by element in the order of the structure's list, and are given only where an element's atoms differ by 0.05 e or more.", "A Bader charge is not an oxidation state: in a salt it's usually smaller, and in an alloy it also counts how the atoms share the space.", "Our own script averages the atoms' charges, and gives any maximum of the density on a bond between two like atoms of a non-metal or metalloid to those atoms.", "Electrons between the atoms, as in an electride, count as an atom's unless the density has a maximum there.", "The values leave out spin–orbit coupling."], "structure": {"cell": {"a": 2.711, "c": 11.32}, "sites": [["Ru", "2g", 0, 0, 0.1704], ["Ir", "1c", 0.5, 0.5, 0], ["Ir", "2h", 0.5, 0.5, 0.3298], ["Zn", "1b", 0, 0, 0.5]], "relaxed_in": "r²SCAN", "starting_structure": "a calculated one from the Alexandria database"}, "values": {"mean_charges_e": {"Ru": 0.31, "Ir": -0.37, "Zn": 0.51}, "charges_of_unlike_sites_e": {"Ir1": -0.29, "Ir2": -0.42}, "mean_basin_volumes_Å3": {"Ru": 12.6, "Ir": 15.8, "Zn": 10.6}}, "ground_state": {"method": "r²SCAN", "program": "our DFT code", "energy_above_hull_meV_per_atom": 24, "magnetic_order": "none"}, "run_times": {"this_property": ["Our DFT code, r²SCAN single point with Bader charges (6 atoms, 972 k-points): 23 s on 4 vCPUs (AMD EPYC)."]}}